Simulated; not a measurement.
{"formula": "Sr2Ru5Ga9", "space_group": "I4/mmm", "property": "plasma frequency and Fermi velocity", "method": {"name": "r²SCAN", "program": "The DFT code and BoltzTraP2 26.3.1", "known_error": "In our tests on 28 metals, its plasma frequencies missed the measured ones by 13% in the median and were mostly too high, most of all in the magnets Fe and FeSn, at 1.7 and 2.6 times the measured."}, "notes": ["BoltzTraP2 interpolated the bands from 89 irreducible k-points. The sums over the Fermi surface are at 300 K, without spin–orbit coupling. The plasma frequency is Drude's, unscreened. All electrons are taken to have one mean free path λ, which isn't calculated. Correlations that make electrons heavier are left out."], "structure": {"cell": {"a": 6.226, "c": 13.618}, "sites": [["Sr", "4c", 0, 0.5, 0], ["Ru", "2a", 0, 0, 0], ["Ru", "4d", 0, 0.5, 0.25], ["Ru", "4e", 0, 0, 0.3221], ["Ga", "2b", 0, 0, 0.5], ["Ga", "16m", 0.2073, 0.2073, 0.1532]], "relaxed_in": "r²SCAN", "starting_structure": "a calculated one, made by putting other elements into a structure from the Materials Project or the Crystallography Open Database and relaxing it with the learned potential PET-OMat"}, "values": {"plasma_frequency_eV": 2.11, "rms_fermi_velocity_1e5_m_per_s": 2.6, "resistivity_times_mean_free_path_1e-16_ohm_m2": 31.3, "lowest_plasma_frequency_eV": 2.0, "highest_plasma_frequency_eV": 2.17, "resistivity_times_mean_free_path_along_best_axis_1e-16_ohm_m2": 30.3, "resistivity_times_mean_free_path_along_worst_axis_1e-16_ohm_m2": 33.5}, "ground_state": {"method": "r²SCAN", "program": "dft", "energy_above_hull_meV_per_atom": 50, "magnetic_order": "none"}, "notes_on_the_results": {"notes": ["The plasma frequency is 2.17 eV in the ab plane and 2.00 along c, with a root mean square of 2.11. On their own k-mesh, these sums have 0.42 states per eV and atom at the Fermi level.", "The resistivity times λ is 30.3 × 10⁻¹⁶ Ω m² in the ab plane and 33.5 along c, with a harmonic mean of 31.3."]}, "run_times": {"this_property": ["r²SCAN single point with band energies, 3 runs (16 atoms, 200 k-points): from 11 s (bands at 38 k-points) to 28 s (bands at 320 k-points) on 16 vCPUs, summing to 56 s.", "BoltzTraP2, band interpolation and Boltzmann transport, 2 runs (16 atoms, 5 bands): 2 s (38 irreducible k-points) and 2 s (89 irreducible k-points) on 4 vCPUs (Intel Xeon).", "Together these used 15 vCPU-minutes."]}}